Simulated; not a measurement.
{"formula": "LaYPt2Ge4", "space_group": "Immm", "property": "optical response and colour of a metal", "method": {"name": "r²SCAN", "program": "dft", "known_error": "In our tests on 21 metals, its reflectance near 633 nm missed the measured one by 4 percentage points in the median, but by 19 to 28 in copper, TiN and AuAl₂, and in an earlier test by 38 in VN."}, "notes": ["The spectrum is that of independent particles, without local fields or spin–orbit coupling. The free electrons' damping isn't calculated, but taken as 0.1 eV. The transitions between bands are smeared by 0.1 eV, and their lifetimes, which would smooth peaks and dips, are left out.", "A reflectance is a flat surface's at normal incidence, and the colour is that of its mirror reflection in daylight. They and ε are means over polarisations. The film is free-standing and has that mean ε, and the sunlight is AM1.5G. The sphere is far smaller than the wavelength, and a value for a range is a mean over photon energy.", "r²SCAN misplaces the f levels of La, so the transitions from or to them are unreliable.", "The lowest plasmon is taken as the first energy at which ε₁ rises through zero with an ε₂ under 2, or under 5 if that zero is sharp. The strongest peak of energy loss can lie far higher. Over 8 eV ε₁ often grazes zero, so the plasmon can be many eV wide, and another zero could have counted. Its energy hasn't been tested against measurement."], "values": {"unscreened_plasma_energy_of_free_electrons_eV": 3.48, "least_unscreened_plasma_energy_over_polarisations_eV": 2.5, "polarisation_of_plasmon_and_onset": "along a", "lowest_plasmon_eV": 15.59, "interband_onset_eV": null, "reflectance_percent": {"450 nm": 47, "550 nm": 47, "633 nm": 48, "650 nm": 49}, "permittivity_at_633_nm": {"ε1": 5.4, "ε2": 18}, "interband_ε2": {"0.5 eV": 34, "0.75 eV": 28, "1 eV": 16, "1.25 eV": 18, "1.5 eV": 19, "2 eV": 18, "3 eV": 14, "5 eV": 9.4}, "colour_CIELAB": {"L*": 74, "a*": 0, "b*": 0, "C*": 0}, "sunlight_absorbed_by_an_opaque_piece_percent": 49, "daylight_through_a_10_nm_film_percent": 25, "width_of_hyperbolic_range_eV": 0.0, "absorption_of_a_small_sphere_in_water_um2_per_um3": {"400 to 700 nm": 13, "700 to 1350 nm": 6.0}, "mean_interband_ε2_from_800_to_2500_nm": 22}, "structure": {"cell": {"a": 4.42, "b": 8.747, "c": 16.565}, "sites": [["La", "4g", 0, 0.2432, 0], ["Y", "4i", 0, 0, 0.202], ["Pt", "8l", 0, 0.2465, 0.348], ["Ge", "4i", 0, 0, 0.4262], ["Ge", "4j", 0.5, 0, 0.0757], ["Ge", "8l", 0, 0.3502, 0.2008]], "relaxed_in": "r²SCAN", "starting_structure": "a guess, made by putting other elements into another crystal's structure, and relaxing or resizing it with learned potentials"}, "ground_state": {"method": "r²SCAN", "program": "dft", "energy_above_hull_meV_per_atom": 0, "magnetic_order": "none"}, "notes_on_the_results": {"notes": ["The free electrons' plasma energy is 3.48 eV (4.2 along a, 2.5 along b and 3.5 along c). The plasmon is given for light polarised along a, where the crystal conducts best. That polarisation's ε₁ first rises through zero at 1.17 eV, but with an ε₂ of 10 that is too damped to count as a plasmon. The lowest zero that is sharp, or has little loss, is the plasmon at 15.59 eV.", "For light polarised along a, the ε₂ of the transitions between bands is already over 1 at 0.3 eV, the lowest energy that is looked at, so no onset is given. A clear window, in which it stays under 1 just above the plasmon, is looked for only where the plasmon lies under 5 eV.", "At 633 nm, depending on the polarisation, it reflects 43% along a, 51% along b and 52% along c, a contrast of 9 points.", "The absorption of a small sphere of it in water has no strong, clear peak between 0.5 and 5 eV, but rises to 51 μm² per μm³ by 5 eV. The sphere's plasmon needs ε₁ near −3.5 and a small ε₂.", "From 0.46 eV to 1.17 eV, ε₁ is negative for one polarisation and positive for another, and that is the widest of several such stretches. But to count as hyperbolic it has to be larger in size than ε₂ in both, and no such range is 0.05 eV wide. Within that stretch it comes nearest at 1.04 eV, where ε is −6.0 + 11i along a, 12 + 22i along b and 3.6 + 20i along c."]}, "run_times": {"this_property": ["r²SCAN single point with independent-particle optics (16 atoms, 192 k-points, 96-point k-mesh for the optics, 262 bands, k·p interpolation between the k-points): 4.1 min on 4 vCPUs (AMD EPYC)."]}}